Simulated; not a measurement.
{"formula": "Y2ZnS4", "space_group": "Pnma", "property": "Bader charges", "method": {"name": "r²SCAN, with Bader's analysis of the density", "program": "our DFT code", "known_error": "In our tests on over 100 crystals, our DFT code's and VASP's mean charges of an element differed by 0.01 e in the median, and by about 0.3 e at most, in perchlorates, where our DFT code's match a calculation with all the electrons."}, "notes": ["A Bader charge is not an oxidation state: in a salt it's usually smaller, and in an alloy it also counts how the atoms share the space.", "Our own script averages the atoms' charges, and gives any maximum of the density on a bond between two like atoms of a non-metal or metalloid to those atoms.", "The remaining notes are on the crystal's structure and ground state.", "The gap in r²SCAN is typically 20 to 30% too narrow, by our tests."], "caution": "The crystal's structure or ground state is in some doubt; see the notes after the results.", "structure": {"cell": {"a": 13.518, "b": 7.892, "c": 6.306}, "sites": [["Y", "4a", 0, 0, 0], ["Y", "4c", 0.2336, 0.25, 0.4947], ["Zn", "4c", 0.4081, 0.25, 0.912], ["S", "4c", 0.0687, 0.25, 0.7414], ["S", "4c", 0.4096, 0.25, 0.2738], ["S", "8d", 0.1679, 0.5158, 0.2463]], "relaxed_in": "r²SCAN", "starting_structure": "a calculated one from the Materials Project"}, "values": {"mean_charges_e": {"Y": 2.07, "Zn": 0.95, "S": -1.28}, "mean_basin_volumes_Å3": {"Y": 14.6, "Zn": 13.4, "S": 31.4}}, "ground_state": {"method": "r²SCAN", "program": "our DFT code", "energy_above_hull_meV_per_atom": 17, "magnetic_order": "none"}, "notes_on_the_results": {"notes": ["The remaining notes are on the crystal's structure and ground state.", "Learned potentials relaxed some other structures of this formula and put them higher, and DFT didn't calculate them, so one may still be lower."]}, "run_times": {"this_property": ["Our DFT code, r²SCAN single point with Bader charges (28 atoms, 72 k-points): 21 s on 16 vCPUs (AMD EPYC)."]}}